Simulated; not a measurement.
{"formula": "C24H24O18Yb2", "space_group": "P-1", "property": "Bader charges", "method": {"name": "r²SCAN+rVV10, with Bader's analysis of the density", "program": "our DFT code", "known_error": "In our tests on over 100 crystals, our DFT code's and VASP's mean charges of an element differed by 0.01 e in the median, and by about 0.3 e at most, in perchlorates, where our DFT code's match a calculation with all the electrons."}, "notes": ["Sites are numbered by element in the order of the structure's list, and are given only where an element's atoms differ by 0.05 e or more.", "A Bader charge is not an oxidation state: in a salt it's usually smaller, and in an alloy it also counts how the atoms share the space.", "Our own script averages the atoms' charges, and gives any maximum of the density on a bond between two like atoms of a non-metal or metalloid to those atoms.", "The values leave out spin–orbit coupling.", "The remaining notes are on the crystal's structure and ground state.", "r²SCAN binds trivalent Yb too weakly, by about 0.6 eV for each Yb atom beyond its usual error, and divalent YbCl₂ by 0.4, in our tests against measurement. It also puts Yb's filled 4f levels too high, which narrows the gap of a compound of divalent Yb or closes it.", "Beside the open 4f shell of trivalent Ce, Eu or Yb, the gap in r²SCAN+rVV10 usually opens at the 4f levels, and was 4 to 8 times too narrow in our tests on five oxides.", "r²SCAN+rVV10 can choose the wrong magnetic order, or give one to a crystal that really has none."], "caution": "The crystal's structure or ground state is in some doubt; see the notes after the results.", "values": {"mean_charges_e": {"Yb": 2.3, "H": 0.36, "C": 0.41, "O": -1.28}, "charges_of_unlike_sites_e": {"H1": 0.62, "H2": 0.07, "H3": 0.08, "H4": 0.66, "H5": 0.1, "H6": 0.09, "H7": 0.64, "H8": 0.63, "H9": 0.07, "H10": 0.64, "H11": 0.63, "H12": 0.07, "C1": -0.02, "C2": -0.03, "C3": -0.02, "C4": 1.66, "C5": -0.02, "C6": 1.72, "C7": -0.02, "C8": -0.03, "C9": -0.03, "C10": -0.02, "C11": 1.74, "C12": -0.02, "O1": -1.3, "O2": -1.26, "O3": -1.26, "O4": -1.27, "O5": -1.28, "O6": -1.29, "O7": -1.29, "O8": -1.3, "O9": -1.25}, "mean_basin_volumes_Å3": {"Yb": 11.8, "H": 4.1, "C": 9.6, "O": 15.9}}, "structure": {"cell": {"a": 7.87, "b": 9.044, "c": 10.423, "alpha": 71.35, "beta": 72.39, "gamma": 75.39}, "sites": [["Yb", "2i", 0.2342, 0.1994, 0.4959], ["H", "2i", 0.0243, 0.4545, 0.6262], ["H", "2i", 0.1166, 0.7446, 0.8479], ["H", "2i", 0.0579, 1.0055, 0.1715], ["H", "2i", 0.1007, 0.8864, 0.6146], ["H", "2i", 0.2041, 0.6089, 0.0724], ["H", "2i", 0.1568, 0.1133, 0.9129], ["H", "2i", 0.2042, 0.5129, 0.5275], ["H", "2i", 0.3127, 0.8461, 0.5877], ["H", "2i", 0.3881, 0.2622, 0.0983], ["H", "2i", 0.4632, 0.6652, 0.4928], ["H", "2i", 0.4644, 0.4399, 0.3781], ["H", "2i", 0.5262, 0.6414, 0.1602], ["C", "2i", 0.0654, 0.638, 0.9149], ["C", "2i", 0.0494, 0.4243, 0.1254], ["C", "2i", 0.1144, 0.5626, 0.04], ["C", "2i", 0.1064, 0.3438, 0.2578], ["C", "2i", 0.1806, 0.9497, 0.1113], ["C", "2i", 0.2183, 0.7481, 0.3338], ["C", "2i", 0.2343, 1.0084, 0.9679], ["C", "2i", 0.2846, 0.8167, 0.181], ["C", "2i", 0.389, 0.9303, 0.8919], ["C", "2i", 0.4438, 0.743, 0.1058], ["C", "2i", 0.4388, 0.9863, 0.7362], ["C", "2i", 0.4929, 0.7975, 0.9617], ["O", "2i", 0.0555, 0.794, 0.3896], ["O", "2i", 0.0798, 0.2047, 0.3246], ["O", "2i", 0.1513, 0.4181, 0.5879], ["O", "2i", 0.1854, 0.4161, 0.3034], ["O", "2i", 0.2113, 0.9333, 0.5806], ["O", "2i", 0.3248, 0.6436, 0.3997], ["O", "2i", 0.3562, 0.1186, 0.6798], ["O", "2i", 0.444, 0.1026, 0.3309], ["O", "2i", 0.4933, 0.3299, 0.4298]], "relaxed_in": "r²SCAN+rVV10", "starting_structure": "a measured one from the Crystallography Open Database"}, "ground_state": {"method": "r²SCAN+rVV10", "program": "our DFT code", "energy_above_hull_meV_per_atom": 126, "magnetic_order": "ferromagnetic", "kind_of_order_is_decided_in_this_method": false}, "notes_on_the_results": {"notes": ["The basins leave out 3% of the cell, where the density is under 0.001 electrons per bohr³.", "The remaining notes are on the crystal's structure and ground state.", "Its volume ends 5% smaller than in the measured structure from which it began. The calculation leaves out thermal and zero-point expansion.", "The magnetic order is undecided, since the lowest states are too close to rank with confidence."]}, "run_times": {"this_property": ["Our DFT code, r²SCAN+rVV10 single point with Bader charges (68 atoms, 64 k-points, spin-polarised): 6.6 min on 16 vCPUs (AMD EPYC)."]}}